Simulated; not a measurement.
{"title": "The binding of Ru–N pairs in Mo", "host": {"structure": "body-centred cubic", "space_group": "Im-3m (229)", "sites_in_the_supercell": 108, "its_shortest_side_Å": 13.4}, "method": "Plane-wave PAW DFT in VASP 6.6.1, at 0 K and with no zero-point energy, in one periodic supercell of the ideal crystal. The learned potential PET-MAD proposed starts, and r²SCAN relaxed them. PBEsol and RPBE are single points on those structures, scaled to each one's own volume, and might themselves prefer others. All three share r²SCAN's corrections for a denser k-mesh and for elastic images. Relaxations were at a fixed lattice, at 420 eV on a 2×2×2 Γ-centred mesh. The pairs' began shaken, and any symmetry that they nearly ended with was then made exact. The guests' values are from final single points at 500 eV, on a 3×3×3 Γ-centred mesh, with Gaussian smearing of 0.2 eV extrapolated to none. The denser mesh is 5×5×5 Γ-centred, with r²SCAN's density held, so VASP warns of its stress and forces, which aren't used. The potential relaxed 37 placings of the pair, and r²SCAN 5 of those: the nearest few, and the potential's lowest. So a lower form, or a bound one further apart, can have been missed. Of the forms that the potential's lowest led to, 1 lay over 0.12 eV above r²SCAN's lowest at the relaxations' settings, and went no further. Sites are compared without the correction for images, with a replaced atom going to the bulk. Alone, Ru was first relaxed without spin, and then given a starting moment in the final point. No lone moment over 0.15 μB lasted, and the pairs ran without spin. A run with spin began with a few cycles of PBEsol+U, which aren't meant to converge, so that its moments started full. No value has a U.", "definitions": "A binding energy is the total energy of the two lone guests' cells, less that of the pair's cell and the perfect one, so it's positive where they attract. It's corrected for each cell's elastic energy with its periodic images, by point dipoles in an anisotropic continuum, from r²SCAN's stresses and stiffness in all three methods. Each guest is on the site that r²SCAN found lowest for it alone, of those listed as tried, and may shift in a pair. Only the lowest place of each sort is given, and another, such as a second kind of void, can lie within 0.03 eV. The host lacks only the atoms that the guests replace. No further vacancy, antisite or third guest takes part, and nothing precipitates, though any of those may lie far lower. Spins are collinear, with no spin–orbit coupling. A relaxation volume is that by which the free crystal would swell, and a moment is that in the atom's own sphere. A guest's neighbours are the host's atoms up to 0.35 Å beyond its nearest. A lone guest's offset of under 0.1 Å from its site may only be left from a shaken start.", "lab_check": "Pairs of a substitutional and an interstitial guest missed our mark against measurements. For O with Ti, V and Ta in Nb, r²SCAN binds too weakly by 0.19, 0.14 and 0.24 eV (27, 25 and 80%), so its mean error is 37% of their mean binding, where the mark was 30%. The signs and the order are right. Those measurements (Lauf and Altstetter, Acta Metall. 27, 1979) rest on a model of trapping in alloys of a few per cent. No other host, and no interstitial but O, was checked.", "known_errors": "The cell's size is probably the largest error. Going from 108 to 256 atoms moved r²SCAN's binding energy of the closest pair by 0.004 eV (2%) for Al–Al in Cu and 0.005 (10%) for Cu–Cu in Al, but by 0.08 (48%) for Ti–O in Al, whose greatest fell by 0.06 (60%). So one of under about 0.1 eV may be the cell's, even where the methods agree. Relaxing at the coarser settings can leave 0.02 eV, which is 20% of a weak binding of 0.1 eV. In five cases, denser meshes moved r²SCAN's by up to 0.024 eV (at most 14% of a case's largest), and the other two methods', with the shared correction, by up to 0.04 (at most 42%). In two, a higher cutoff with harder datasets moved them by up to 0.008 eV (5%). Those tests moved a lone guest's relaxation volume by up to 1.3 Å³ (20%). A harder search with the same potential, from another seed, found no lower pair in 6 of 6 cases. All these tests were in Al or Cu, but for one of the self-consistent mesh in Mo. Halving the smearing moves a binding energy by 0.005 eV on average (5% of a weak one), and by up to 0.025. No second code has repeated these values.", "host's_volume_per_atom_Å³": {"r²SCAN": 15.7, "PBEsol": 15.36, "RPBE": 16.04}, "lone_guests_in_r²SCAN": {"Ru": {"site": "in place of Mo", "neighbours_Å": "8 Mo at 2.75", "off_its_site_Å": 0.0, "Bader_charge": -0.84, "moment_μB": 0.0, "relaxation_volume_Å³": -1.8, "principal_elastic_dipoles_eV": [-3.1, -3.1, -3.1]}, "N": {"site": "between the sites", "other_sites_tried_eV_above_it": {"off-centre in a vacancy of Mo": 1.09}, "neighbours_Å": "2 Mo at 1.94, 4 Mo at 2.19", "Bader_charge": -1.51, "relaxation_volume_Å³": 8.0, "principal_elastic_dipoles_eV": [6.7, 6.7, 27.5]}}, "pairs": [{"distance_Å": 1.93, "binding_energy_eV": {"r²SCAN": 0.241, "PBEsol": 0.244, "RPBE": 0.194}, "of_which_the_corrections_eV": {"for_images": -0.009, "to_the_densest_mesh": -0.026}, "r²SCAN": {"shared_neighbours": 0, "change_in_relaxation_volume_Å³": -0.5, "host's_largest_move_Å": 0.36, "Ru": {"neighbours_Å": "4 Mo at 2.58, 1 Mo at 2.85", "off_its_site_Å": 0.4, "Bader_charge": -0.55}, "N": {"neighbours_Å": "1 Mo at 1.98, 4 Mo at 2.16", "Bader_charge": -1.43}}}, {"distance_Å": 2.17, "binding_energy_eV": {"r²SCAN": -0.105, "PBEsol": -0.132, "RPBE": -0.104}, "of_which_the_corrections_eV": {"for_images": -0.007, "to_the_densest_mesh": -0.024}, "r²SCAN": {"shared_neighbours": 4, "change_in_relaxation_volume_Å³": 0.3, "host's_largest_move_Å": 0.36, "Ru": {"neighbours_Å": "2 Mo at 2.74, 4 Mo at 2.77, 2 Mo at 2.96, 2 Mo at 3.04", "off_its_site_Å": 0.02, "Bader_charge": -0.56}, "N": {"neighbours_Å": "2 Mo at 1.93, 2 Mo at 2.15, 1 Mo at 2.25", "Bader_charge": -1.44}}}, {"distance_Å": 3.55, "binding_energy_eV": {"r²SCAN": 0.086, "PBEsol": 0.079, "RPBE": 0.079}, "of_which_the_corrections_eV": {"for_images": -0.006, "to_the_densest_mesh": 0.0}, "r²SCAN": {"shared_neighbours": 2, "change_in_relaxation_volume_Å³": 0.0, "host's_largest_move_Å": 0.37, "Ru": {"neighbours_Å": "2 Mo at 2.72, 2 Mo at 2.75, 2 Mo at 2.76, 2 Mo at 2.80", "off_its_site_Å": 0.05, "Bader_charge": -0.82}, "N": {"neighbours_Å": "2 Mo at 1.94, 2 Mo at 2.17, 2 Mo at 2.19", "Bader_charge": -1.51}}}, {"distance_Å": 4.84, "binding_energy_eV": {"r²SCAN": 0.207, "PBEsol": 0.198, "RPBE": 0.178}, "of_which_the_corrections_eV": {"for_images": -0.015, "to_the_densest_mesh": -0.018}, "r²SCAN": {"shared_neighbours": 1, "change_in_relaxation_volume_Å³": -0.4, "host's_largest_move_Å": 0.41, "Ru": {"neighbours_Å": "4 Mo at 2.68, 4 Mo at 2.83, 1 Mo at 2.89, 1 Mo at 3.00", "off_its_site_Å": 0.15, "Bader_charge": -0.81}, "N": {"neighbours_Å": "2 Mo at 1.95, 4 Mo at 2.18", "Bader_charge": -1.51}}}], "greatest_binding_energy_of_these_eV": {"r²SCAN": 0.241, "PBEsol": 0.244, "RPBE": 0.194}, "the_methods'_agreement": {"the_closest_form": "attracts in r²SCAN, PBEsol and RPBE", "each_method's_lowest_form": "attracts in r²SCAN, PBEsol and RPBE", "methods_that_prefer_another_form_than_r²SCAN's_by_over_0.02_eV": "none"}, "pairing_constant": {"about": "The number of pairs over the product of the lone guests' numbers, all three counted per host atom, in a dilute solution at equilibrium. It's summed over the listed forms that bind, each by its number of orientations, and has no vibrational or magnetic entropy, so it's good only to an order of magnitude at best. It's less sure where a lone guest rattles on its site, as F does in Cu, whose 24 orientations could as well count as one. The guests may not move fast enough to reach it.", "log10_at_100_°C": {"r²SCAN": 3.7, "PBEsol": 3.7, "RPBE": 3.2}, "log10_at_400_°C": {"r²SCAN": 2.4, "PBEsol": 2.4, "RPBE": 2.1}}, "atoms_near_r²SCAN's_lowest_pair_Å": "Ru 0.00 0.00 0.00; N 0.00 -1.93 0.00; Mo 0.00 -3.92 0.00; Mo -1.53 -2.00 1.53; Mo 1.53 -2.00 -1.53; Mo 1.53 -2.00 1.53; Mo -1.53 -2.00 -1.53; Mo 1.61 1.23 1.61; Mo -1.61 1.23 1.61; Mo -1.61 1.23 -1.61; Mo 1.61 1.23 -1.61; Mo 0.00 2.85 0.00; Mo 3.13 -0.36 0.00; Mo -3.13 -0.36 0.00; Mo 0.00 -0.36 3.13; Mo 0.00 -0.36 -3.13", "doubts": ["Some of these results are doubtful; see the notes after them."], "notes_on_the_results": {"doubts": ["r²SCAN's binding energy is still +0.21 eV in the farthest form, so further shells, and the guests' periodic images, may matter too."]}, "run_times": ["a reference's energy against its size, by r²SCAN in VASP (1 atoms): 62 s on 32 vCPUs (AMD EPYC).", "a reference's energy against its size, by PBEsol in VASP (1 atoms): 46 s on 32 vCPUs (AMD EPYC).", "a reference's energy against its size, by RPBE in VASP (1 atoms): 48 s on 32 vCPUs (AMD EPYC).", "a relaxation by r²SCAN at the quick settings, in VASP, 11 runs (108 to 109 atoms): 2,053 to 23,025 s each on 32 vCPUs (AMD EPYC, Intel Xeon).", "the strained host, for its stiffness, by r²SCAN in VASP, 6 runs (1 atoms): 311 to 1,766 s each on 32 vCPUs (AMD EPYC).", "tests of the perfect cell for a distortion and a moment, by r²SCAN in VASP (108 atoms): 12,443 s on 32 vCPUs (AMD EPYC).", "a single point by r²SCAN at the final settings, and on a denser mesh with its density held, in VASP, 8 runs (108 to 109 atoms): 4,574 to 13,426 s each on 32 vCPUs (AMD EPYC, Intel Xeon).", "a search with the learned potential PET-MAD, 6 runs: 26 to 137 s each on 8 vCPUs (AMD EPYC, Intel Xeon).", "a single point by PBEsol at the final settings, in VASP, 7 runs (108 to 109 atoms): 833 to 2,085 s each on 32 vCPUs (AMD EPYC, Intel Xeon).", "a single point by RPBE at the final settings, in VASP, 7 runs (108 to 109 atoms): 966 to 3,320 s each on 32 vCPUs (AMD EPYC, Intel Xeon)."]}